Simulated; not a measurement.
{"formula": "Ca3BN3", "space_group": "P4/mmm", "property": "surface energy and band edges", "of": {"face": "(2 1 0)", "terminations": ["Ca2N, with CaBN2 at 0.79 Å beneath it as cut", "CaBN2, with Ca2N at 0.79 Å beneath it as cut"]}, "method": {"name": "r²SCAN on a slab", "program": "dft"}, "notes": ["The cut breaks 18.7 Ca–N (2.51 to 2.55 Å) bonds per nm², for the two new faces together.", "The slab's two sides differ, so its energy and stress are their means, and any pair of numbers is in the order of the terminations.", "The slab is bare and stoichiometric. A learned potential (PET-OMat) chose its cut."], "caution": "Some of these results are doubtful; see the notes after them.", "structure": {"cell": {"a": 3.548, "c": 8.108}, "sites": [["Ca", "1a", 0, 0, 0], ["Ca", "2h", 0.5, 0.5, 0.2771], ["B", "1b", 0, 0, 0.5], ["N", "1c", 0.5, 0.5, 0], ["N", "2g", 0, 0, 0.334]], "relaxed_in": "r²SCAN", "starting_structure": "a measured one from the Crystallography Open Database", "slab": {"atoms": 77, "thickness_A": 17.5, "surface_cell": {"a": 7.93, "b": 8.11, "gamma": 90.0}}}, "values": {"mean_surface_energy_J_per_m2": null, "ionisation_energy_eV": null, "electron_affinity_eV": null}, "ground_state": {"method": "r²SCAN", "program": "dft", "energy_above_hull_meV_per_atom": 0, "magnetic_order": "none"}, "notes_on_the_results": {"notes": ["As cut, the slab has an electric field inside, from a polar cut or from charge that passes between its sides, and it wasn't relaxed. Another termination of this face needn't have one. Such a field tilts a slab's levels, and makes its energy depend on its thickness. So its figures are unreliable, and none is given as a value.", "The remaining notes are on the crystal's structure and ground state.", "At its size, the gap in r²SCAN is typically 20 to 40% too narrow, by our tests, and can be under half the real one."], "on_the_method": {"known_error": "None applies, since it gives no value."}}, "run_times": {"this_property": ["The learned potential PET-OMat, first guess at the structure, which DFT may not use (7 atoms): 8 s on 4 vCPUs (Intel Xeon).", "The learned potential PET-OMat, screening and relaxations of candidate slabs, 3 runs (at most 128 atoms): from 75 s (1 face) to 7.4 min (13 faces) on 16 vCPUs (AMD EPYC), summing to 11 min.", "r²SCAN relaxation in a fixed cell (35 atoms, 15 k-points, cell with vacuum, 5 steps): 44 s on 4 vCPUs (Intel Xeon Platinum 8488C).", "r²SCAN relaxation in a fixed cell, 5 runs (cell with vacuum): from 17 s (49 atoms, 15 k-points, 2 steps) to 2.0 min (154 atoms, 6 k-points, 5 steps) on 16 vCPUs (AMD EPYC), summing to 5.2 min.", "r²SCAN single point, 5 runs: from 11 s (7 atoms, 336 k-points) to 53 s (35 atoms, 24 k-points, cell with vacuum) on 4 vCPUs, summing to 2.2 min.", "r²SCAN single point, 11 runs: from 17 s (56 atoms, 9 k-points, cell with vacuum) to 2.3 min (154 atoms, 8 k-points, cell with vacuum) on 16 vCPUs (AMD EPYC), summing to 10 min.", "r²SCAN single point with band energies, 3 runs (cell with vacuum): from 54 s (49 atoms, 24 k-points, bands at 22 k-points) to 3.8 min (154 atoms, 8 k-points, bands at 14 k-points) on 16 vCPUs (AMD EPYC), summing to 5.9 min.", "r²SCAN single point with band energies, 2 runs (7 atoms, bands at 1 k-point): 5 s (144 k-points) and 7 s (216 k-points) on 4 vCPUs (AMD EPYC).", "HSE06 single point (7 atoms, 144 k-points): 8 s on 16 vCPUs (Intel Xeon).", "HSE06 single point, 2 runs (cell with vacuum): 6.0 min (35 atoms, 8 k-points) and 40 min (56 atoms, 9 k-points) on 16 vCPUs (AMD EPYC).", "HSE06 single point (98 atoms, 3 k-points, cell with vacuum): 55 min on 32 vCPUs (AMD EPYC).", "Together these used 50 vCPU-hours.", "These runs were for 4 cuts of its faces together."]}}